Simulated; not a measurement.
{"formula": "LiYF4", "space_group": "I4_1/a", "property": "relaxed structure and ground state", "method": {"name": "BEEF-vdW", "program": "VASP 6.6.1", "in_general": "The crystal is relaxed with density functional theory in VASP, a plane-wave PAW code, using BEEF-vdW, a nonlocal van der Waals functional that was trained on molecules, solids and surfaces, with spin. DFT starts from a learned potential's guess (PET-MAD or PET-OMat) where that lies near the starting structure, and from the starting structure too where the guess goes far. A few collinear magnetic orders are tried wherever a moment survives, and the relaxation keeps the starting symmetry unless such an order lowers it. All this is at 0 K, for perfectly ordered crystals, without zero-point energy, spin–orbit coupling or a Hubbard U. VASP gives the energies, forces and stresses, and our own optimiser moves the atoms and the cell, with the stress corrected for the finite cutoff."}, "values": {"volume_Å3_per_atom": 12.56, "density_g_per_cm3": 3.79, "formation_energy_eV_per_atom": -3.904, "band_gap_eV": 8.12, "least_direct_gap_eV": 8.18, "magnetic_order": "none"}, "structure": {"origin_choice": 2, "cell": {"a": 5.252, "c": 10.926}, "sites": [["Li", "4a", 0, 0.25, 0.125], ["Y", "4b", 0, 0.25, 0.625], ["F", "16f", 0.1653, 0.032, 0.7947]], "relaxed_in": "BEEF-vdW", "starting_structure": "a measured one from the Crystallography Open Database", "before_relaxation": {"space_group": "I4_1/a", "origin_choice": 2, "cell": {"a": 5.164, "c": 10.741}, "sites": [["Li", "4a", 0, 0.25, 0.125], ["Y", "4b", 0, 0.25, 0.625], ["F", "16f", 0.1645, 0.0317, 0.7937]]}}, "measured": ["Measured at an unlisted temperature: a = 5.164 Å and c = 10.741 Å (Garcia and Ryan, Acta Crystallographica C, 1993; COD 2001129). The relaxed volume is 5.2% larger. In the measured cell, the relaxed fractional coordinates put every atom within 0.02 Å of its measured place."], "notes_on_the_results": {"notes": ["Relaxed LiYF₄: space group I4_1/a, 12 atoms in the primitive cell, 12.56 Å³ per atom, 3.79 g/cm³", "Neighbours: Li has 4 F at 1.93 Å [LiF₄ tetrahedron, angles 102 to 126°]. Y has 8 F (4 at 2.27 and 4 at 2.35 Å) [YF₈ triangular dodecahedron]. F has 1 Li at 1.93 Å and 2 Y at 2.27 and 2.35 Å. The shortest Li–Y distance is 3.71 Å, Li–Li 3.79 Å and Y–Y 3.79 Å.", "Formation energy: −3.904 eV per atom, from bcc Li (space group Im-3m), hcp Y (space group P6_3/mmc) and F₂ molecules.", "Magnetism: no moments survive from a start with parallel spins.", "Band gap (BEEF-vdW): 8.12 eV, indirect, from the zone-boundary point k = (0, 0, 1) to a point near k = (0.41, 0.2, 0). The least direct gap is 8.18 eV, at a point near k = (0.5, 0.06, 0). Here k is in the reciprocal axes of the conventional cell."]}, "run_times": {"this_calculation": ["VASP, BEEF-vdW single point, 2 runs (12 atoms): 36 s (32 k-points, spin-polarised, light settings) and 42 s (128 k-points) on 16 vCPUs (Intel Xeon).", "The learned potential PET-OMat, finite-difference Hessian to precondition DFT's relaxation (12 atoms): 11 s on 4 vCPUs (AMD EPYC).", "VASP, BEEF-vdW relaxation (12 atoms, 32 k-points, 3 steps): 62 s on 16 vCPUs (AMD EPYC).", "VASP, BEEF-vdW single point with band energies (12 atoms, 75 k-points, bands at 119 k-points): 72 s on 16 vCPUs (Intel Xeon).", "Together these used 57 vCPU-minutes."]}}